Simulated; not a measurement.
{"series": "N in place of the Ge on the dangling bonds in a stack of SiO₂ on relaxed Si₀.₂₅Ge₀.₇₅(001)", "what_changes": "the site", "about": "These values are gathered from the members' own records, and the series may have further members that aren't given here. A pair of members is compared in the methods that have both. The methods disagree on it if two put it in opposite orders, each by more than any stated margin, and it's otherwise too close to tell if one is within that margin. Signs are counted likewise. A percentage is null where the mean size is within the margin. Agreement between methods doesn't show that they're right.", "quantities": [{"quantity": "the energy that passivation takes up, in eV, with atoms exchanged with their elements and the Fermi level at mid-gap in Si₀.₂₅Ge₀.₇₅", "methods_and_checks": ["Plane-wave PAW DFT, with waves that fade out about a cutoff of 510 eV and end at 561, the one k-point (¼, ¼, ¼) and 0.01 eV of Gaussian smearing. The meta-GGA r²SCAN and the screened hybrid HSE06 each relaxed all the atoms, at a fixed lattice. The learned potential PET-MAD proposed the forms. Each defect is in its lowest held charge, and a group such as OH is whole unless a note says otherwise. A layer's band edges are calculated apart, in the same functional on a k-mesh, and lined up by the potential at its inner atoms. They are the bulk material's, and lack a thin layer's confinement, though a monolayer's are those of the lone sheet. A crystal's have r²SCAN's shift from spin–orbit coupling, which nothing else has, and a glass's lie in the tails of its bands. Against 10 measured activation energies of H₂'s reaction with dangling bonds and of the H's loss, with zero-point terms, HSE06 was 0.35 eV off on average (16% of their size). That missed our marks, but beat predicting no change between like cases. The others' mean misses were: HISS 0.36 eV (17%), r²SCAN 0.39 eV (18%). At the Si and Ge of a channel, its barriers counted from H₂ in the gas were on average 0.33 eV too low (21%), and its energies to free an H atom 0.48 eV too high (18%). Some of the measured barriers count from H₂ dissolved in the oxide, which could move that first error by 0.1 eV (6%) either way. Those are all in Si, SiGe, SiC or SiO₂, and no other material's, passivant's or step's energy was checked. r²SCAN's anharmonic X–H stretches were on average 2.6% from 12 measured ones, some of them on free surfaces. That failed our check, as it did no better between like cases than predicting no change. Against 10 measured levels of dangling bonds at Si and SiC under SiO₂, HSE06 was 0.58 eV off on average (28% of the gap). That failed our check, as it did no better between like cases than predicting no change. On Si its +1/0 levels were on average 0.31 eV too low (28%), and its 0/−1 levels 0.13 eV too high (12%). On SiC those of a C adatom over a second-layer C, which may not be the measured centre, were 2.01 eV too high (62%). Against 46 measured levels of main-group defects in bulk crystals, placed in the middle of such stacks' channels, HSE06 gave a value for 43, and was 0.13 eV off on average (7% of the gap). That missed our marks, but beat predicting no change between like cases. Against 24 measured levels of transition metals placed likewise, HSE06 was 0.18 eV off on average (13% of the gap). That passed our check. Against 9 measured levels in insulators, which are less surely assigned, HSE06 gave a value for 7, and was 0.54 eV off on average (8% of the insulator's calculated gap), mostly too low. That missed our marks, but beat predicting no change between like cases. Against 36 measured valence offsets at insulators, HSE06 was 0.73 eV off on average (36% of their size), mostly too low. That missed our marks, but beat predicting no change between like cases. HSE06's isotropic hyperfine couplings were a median of 22% from 9 measured ones. That missed our marks, but beat predicting no change between like cases. For SiO₂ on relaxed Si₀.₂₅Ge₀.₇₅(001), the HSE06 barrier for electrons from Si₀.₂₅Ge₀.₇₅ into amorphous SiO₂, as a mean over its interfaces, is 0.81 eV (26%) under one laboratory's measurement. On SiO₂ on relaxed Si₀.₂₅Ge₀.₇₅(001): The alloy's order has two planes of pure Ge and two of half Ge in turn, which a trend with depth will follow."], "members": [{"member": "a dangling bond on Ge, backed by two Ge and one Si, at H109, 0.5 Å into the Si₀.₂₅Ge₀.₇₅ from interface 2, relaxed Si₀.₂₅Ge₀.₇₅(001) under SiO₂", "note": "At mid-gap HSE06 has the charge −1 when bare, and 0 with the passivant. With the passivant: In HSE06's charge −1 the unpaired carrier is diffuse, with 54% of its spin near the defect and at most 13% on any atom, and the level 0/−1 lies near or past a band edge. So that may be a shallow state which this small cell confines, and whose depth it can't give.", "HSE06": -0.02, "HISS": -0.07, "r²SCAN": -0.05}, {"member": "a dangling bond on Ge, backed by two Ge and one Si, at H112, 0.5 Å into the Si₀.₂₅Ge₀.₇₅ from interface 2, relaxed Si₀.₂₅Ge₀.₇₅(001) under SiO₂", "note": "At mid-gap HSE06 has the charge −1 when bare, and 0 with the passivant.", "HSE06": 0.64, "HISS": 0.83, "r²SCAN": 0.53}, {"member": "a dangling bond on Ge, backed by two Si and one Ge, at H106, 0.9 Å into the Si₀.₂₅Ge₀.₇₅ from interface 1, relaxed Si₀.₂₅Ge₀.₇₅(001) under SiO₂", "note": "At mid-gap HSE06 has the charge −1 when bare, and 0 with the passivant.", "HSE06": -0.25, "HISS": -0.34, "r²SCAN": -0.3}, {"member": "a dangling bond on Ge, backed by two Si and one Ge, at H107, 1.4 Å into the Si₀.₂₅Ge₀.₇₅ from interface 1, relaxed Si₀.₂₅Ge₀.₇₅(001) under SiO₂", "note": "With the passivant: In HSE06's charge +2 and +1 every held start rebonded, so that the defect left the site at which it was made, or spread into the glass. A level to a charge that stayed includes that rearrangement, which needn't be undone when the carrier returns.", "HSE06": -0.47, "HISS": -0.4, "r²SCAN": -0.57}], "agreement": {"margin": 0.05, "all methods": {"on_each_member's_sign": {"agree": 3, "disagree": 0, "too_close_to_tell": 1}, "on_each_pair's_order": {"agree": 6, "disagree": 0}}, "HISS against HSE06": {"on_each_member's_sign": {"agree": 3, "disagree": 0, "too_close_to_tell": 1}, "on_each_pair's_order": {"agree": 6, "disagree": 0}, "mean_difference": 0.03, "mean_absolute_difference_as_percent_of_the_mean_size": 29.0, "mean_absolute_difference_in_changes_between_members_as_percent_of_their_mean_size": 27.0}, "r²SCAN against HSE06": {"on_each_member's_sign": {"agree": 3, "disagree": 0, "too_close_to_tell": 1}, "on_each_pair's_order": {"agree": 6, "disagree": 0}, "mean_difference": -0.0725, "mean_absolute_difference_as_percent_of_the_mean_size": 21.0, "mean_absolute_difference_in_changes_between_members_as_percent_of_their_mean_size": 8.1}}}, {"quantity": "the level 0/−1 with the passivant, in eV over the valence edge of Si₀.₂₅Ge₀.₇₅", "methods_and_checks": ["Plane-wave PAW DFT, with waves that fade out about a cutoff of 510 eV and end at 561, the one k-point (¼, ¼, ¼) and 0.01 eV of Gaussian smearing. The meta-GGA r²SCAN and the screened hybrid HSE06 each relaxed all the atoms, at a fixed lattice. The learned potential PET-MAD proposed the forms. Each defect is in its lowest held charge, and a group such as OH is whole unless a note says otherwise. A layer's band edges are calculated apart, in the same functional on a k-mesh, and lined up by the potential at its inner atoms. They are the bulk material's, and lack a thin layer's confinement, though a monolayer's are those of the lone sheet. A crystal's have r²SCAN's shift from spin–orbit coupling, which nothing else has, and a glass's lie in the tails of its bands. Against 10 measured activation energies of H₂'s reaction with dangling bonds and of the H's loss, with zero-point terms, HSE06 was 0.35 eV off on average (16% of their size). That missed our marks, but beat predicting no change between like cases. The others' mean misses were: HISS 0.36 eV (17%), r²SCAN 0.39 eV (18%). At the Si and Ge of a channel, its barriers counted from H₂ in the gas were on average 0.33 eV too low (21%), and its energies to free an H atom 0.48 eV too high (18%). Some of the measured barriers count from H₂ dissolved in the oxide, which could move that first error by 0.1 eV (6%) either way. Those are all in Si, SiGe, SiC or SiO₂, and no other material's, passivant's or step's energy was checked. r²SCAN's anharmonic X–H stretches were on average 2.6% from 12 measured ones, some of them on free surfaces. That failed our check, as it did no better between like cases than predicting no change. Against 10 measured levels of dangling bonds at Si and SiC under SiO₂, HSE06 was 0.58 eV off on average (28% of the gap). That failed our check, as it did no better between like cases than predicting no change. On Si its +1/0 levels were on average 0.31 eV too low (28%), and its 0/−1 levels 0.13 eV too high (12%). On SiC those of a C adatom over a second-layer C, which may not be the measured centre, were 2.01 eV too high (62%). Against 46 measured levels of main-group defects in bulk crystals, placed in the middle of such stacks' channels, HSE06 gave a value for 43, and was 0.13 eV off on average (7% of the gap). That missed our marks, but beat predicting no change between like cases. Against 24 measured levels of transition metals placed likewise, HSE06 was 0.18 eV off on average (13% of the gap). That passed our check. Against 9 measured levels in insulators, which are less surely assigned, HSE06 gave a value for 7, and was 0.54 eV off on average (8% of the insulator's calculated gap), mostly too low. That missed our marks, but beat predicting no change between like cases. Against 36 measured valence offsets at insulators, HSE06 was 0.73 eV off on average (36% of their size), mostly too low. That missed our marks, but beat predicting no change between like cases. HSE06's isotropic hyperfine couplings were a median of 22% from 9 measured ones. That missed our marks, but beat predicting no change between like cases. For SiO₂ on relaxed Si₀.₂₅Ge₀.₇₅(001), the HSE06 barrier for electrons from Si₀.₂₅Ge₀.₇₅ into amorphous SiO₂, as a mean over its interfaces, is 0.81 eV (26%) under one laboratory's measurement. On SiO₂ on relaxed Si₀.₂₅Ge₀.₇₅(001): The alloy's order has two planes of pure Ge and two of half Ge in turn, which a trend with depth will follow."], "members": [{"member": "a dangling bond on Ge, backed by two Ge and one Si, at H109, 0.5 Å into the Si₀.₂₅Ge₀.₇₅ from interface 2, relaxed Si₀.₂₅Ge₀.₇₅(001) under SiO₂", "note": "With the passivant: In HSE06's charge −1 the unpaired carrier is diffuse, with 54% of its spin near the defect and at most 13% on any atom, and the level 0/−1 lies near or past a band edge. So that may be a shallow state which this small cell confines, and whose depth it can't give.", "HSE06": 0.96, "HISS": 1.27, "TASK": 0.94}, {"member": "a dangling bond on Ge, backed by two Ge and one Si, at H112, 0.5 Å into the Si₀.₂₅Ge₀.₇₅ from interface 2, relaxed Si₀.₂₅Ge₀.₇₅(001) under SiO₂", "HSE06": 0.81, "HISS": 1.08, "TASK": 0.81, "r²SCAN": 0.52}, {"member": "a dangling bond on Ge, backed by two Si and one Ge, at H106, 0.9 Å into the Si₀.₂₅Ge₀.₇₅ from interface 1, relaxed Si₀.₂₅Ge₀.₇₅(001) under SiO₂", "note": "In HSE06 these two charges are never the lowest together.", "HSE06": 0.9, "HISS": 1.03, "TASK": 0.6, "r²SCAN": 0.58}, {"member": "a dangling bond on Ge, backed by two Si and one Ge, at H107, 1.4 Å into the Si₀.₂₅Ge₀.₇₅ from interface 1, relaxed Si₀.₂₅Ge₀.₇₅(001) under SiO₂", "note": "In HSE06 these two charges are never the lowest together. With the passivant: In HSE06's charge +2 and +1 every held start rebonded, so that the defect left the site at which it was made, or spread into the glass. A level to a charge that stayed includes that rearrangement, which needn't be undone when the carrier returns.", "HSE06": 1.01, "HISS": 1.21, "TASK": 0.81, "r²SCAN": 0.71}], "agreement": {"margin": 0.05, "HISS against HSE06": {"on_each_member's_sign": {"agree": 4, "disagree": 0}, "on_each_pair's_order": {"agree": 4, "disagree": 0, "too_close_to_tell": 2}, "mean_difference": 0.228, "mean_absolute_difference_as_percent_of_the_mean_size": 24.7, "mean_absolute_difference_in_changes_between_members_as_percent_of_their_mean_size": 92.4}, "TASK against HSE06": {"on_each_member's_sign": {"agree": 4, "disagree": 0}, "on_each_pair's_order": {"agree": 3, "disagree": 1, "too_close_to_tell": 2}, "mean_difference": -0.13, "mean_absolute_difference_as_percent_of_the_mean_size": 14.1, "mean_absolute_difference_in_changes_between_members_as_percent_of_their_mean_size": 163.6}, "r²SCAN against HSE06": {"on_each_member's_sign": {"agree": 3, "disagree": 0}, "on_each_pair's_order": {"agree": 3, "disagree": 0}, "mean_difference": -0.303, "mean_absolute_difference_as_percent_of_the_mean_size": 33.5, "mean_absolute_difference_in_changes_between_members_as_percent_of_their_mean_size": 15.0}}}, {"quantity": "the level −1/−2 with the passivant, in eV over the valence edge of Si₀.₂₅Ge₀.₇₅", "methods_and_checks": ["Plane-wave PAW DFT, with waves that fade out about a cutoff of 510 eV and end at 561, the one k-point (¼, ¼, ¼) and 0.01 eV of Gaussian smearing. The meta-GGA r²SCAN and the screened hybrid HSE06 each relaxed all the atoms, at a fixed lattice. The learned potential PET-MAD proposed the forms. Each defect is in its lowest held charge, and a group such as OH is whole unless a note says otherwise. A layer's band edges are calculated apart, in the same functional on a k-mesh, and lined up by the potential at its inner atoms. They are the bulk material's, and lack a thin layer's confinement, though a monolayer's are those of the lone sheet. A crystal's have r²SCAN's shift from spin–orbit coupling, which nothing else has, and a glass's lie in the tails of its bands. Against 10 measured activation energies of H₂'s reaction with dangling bonds and of the H's loss, with zero-point terms, HSE06 was 0.35 eV off on average (16% of their size). That missed our marks, but beat predicting no change between like cases. The others' mean misses were: HISS 0.36 eV (17%), r²SCAN 0.39 eV (18%). At the Si and Ge of a channel, its barriers counted from H₂ in the gas were on average 0.33 eV too low (21%), and its energies to free an H atom 0.48 eV too high (18%). Some of the measured barriers count from H₂ dissolved in the oxide, which could move that first error by 0.1 eV (6%) either way. Those are all in Si, SiGe, SiC or SiO₂, and no other material's, passivant's or step's energy was checked. r²SCAN's anharmonic X–H stretches were on average 2.6% from 12 measured ones, some of them on free surfaces. That failed our check, as it did no better between like cases than predicting no change. Against 10 measured levels of dangling bonds at Si and SiC under SiO₂, HSE06 was 0.58 eV off on average (28% of the gap). That failed our check, as it did no better between like cases than predicting no change. On Si its +1/0 levels were on average 0.31 eV too low (28%), and its 0/−1 levels 0.13 eV too high (12%). On SiC those of a C adatom over a second-layer C, which may not be the measured centre, were 2.01 eV too high (62%). Against 46 measured levels of main-group defects in bulk crystals, placed in the middle of such stacks' channels, HSE06 gave a value for 43, and was 0.13 eV off on average (7% of the gap). That missed our marks, but beat predicting no change between like cases. Against 24 measured levels of transition metals placed likewise, HSE06 was 0.18 eV off on average (13% of the gap). That passed our check. Against 9 measured levels in insulators, which are less surely assigned, HSE06 gave a value for 7, and was 0.54 eV off on average (8% of the insulator's calculated gap), mostly too low. That missed our marks, but beat predicting no change between like cases. Against 36 measured valence offsets at insulators, HSE06 was 0.73 eV off on average (36% of their size), mostly too low. That missed our marks, but beat predicting no change between like cases. HSE06's isotropic hyperfine couplings were a median of 22% from 9 measured ones. That missed our marks, but beat predicting no change between like cases. For SiO₂ on relaxed Si₀.₂₅Ge₀.₇₅(001), the HSE06 barrier for electrons from Si₀.₂₅Ge₀.₇₅ into amorphous SiO₂, as a mean over its interfaces, is 0.81 eV (26%) under one laboratory's measurement. On SiO₂ on relaxed Si₀.₂₅Ge₀.₇₅(001): The alloy's order has two planes of pure Ge and two of half Ge in turn, which a trend with depth will follow."], "members": [{"member": "a dangling bond on Ge, backed by two Ge and one Si, at H109, 0.5 Å into the Si₀.₂₅Ge₀.₇₅ from interface 2, relaxed Si₀.₂₅Ge₀.₇₅(001) under SiO₂", "note": "With the passivant: In HSE06's charge −1 the unpaired carrier is diffuse, with 54% of its spin near the defect and at most 13% on any atom, and the level 0/−1 lies near or past a band edge. So that may be a shallow state which this small cell confines, and whose depth it can't give.", "HSE06": 1.09, "HISS": 1.24, "TASK": 0.56}, {"member": "a dangling bond on Ge, backed by two Ge and one Si, at H112, 0.5 Å into the Si₀.₂₅Ge₀.₇₅ from interface 2, relaxed Si₀.₂₅Ge₀.₇₅(001) under SiO₂", "HSE06": 0.82, "HISS": 0.93, "TASK": 0.63, "r²SCAN": 0.59}, {"member": "a dangling bond on Ge, backed by two Si and one Ge, at H106, 0.9 Å into the Si₀.₂₅Ge₀.₇₅ from interface 1, relaxed Si₀.₂₅Ge₀.₇₅(001) under SiO₂", "note": "In HSE06 these two charges are never the lowest together.", "HSE06": 0.82, "HISS": 1.05, "TASK": 0.74, "r²SCAN": 0.58}, {"member": "a dangling bond on Ge, backed by two Si and one Ge, at H107, 1.4 Å into the Si₀.₂₅Ge₀.₇₅ from interface 1, relaxed Si₀.₂₅Ge₀.₇₅(001) under SiO₂", "note": "In HSE06 these two charges are never the lowest together. With the passivant: In HSE06's charge +2 and +1 every held start rebonded, so that the defect left the site at which it was made, or spread into the glass. A level to a charge that stayed includes that rearrangement, which needn't be undone when the carrier returns.", "HSE06": 0.97, "HISS": 1.25, "TASK": 0.91, "r²SCAN": 0.71}], "agreement": {"margin": 0.05, "HISS against HSE06": {"on_each_member's_sign": {"agree": 4, "disagree": 0}, "on_each_pair's_order": {"agree": 4, "disagree": 0, "too_close_to_tell": 2}, "mean_difference": 0.193, "mean_absolute_difference_as_percent_of_the_mean_size": 20.8, "mean_absolute_difference_in_changes_between_members_as_percent_of_their_mean_size": 61.5}, "TASK against HSE06": {"on_each_member's_sign": {"agree": 4, "disagree": 0}, "on_each_pair's_order": {"agree": 2, "disagree": 3, "too_close_to_tell": 1}, "mean_difference": -0.215, "mean_absolute_difference_as_percent_of_the_mean_size": 23.2, "mean_absolute_difference_in_changes_between_members_as_percent_of_their_mean_size": 158.3}, "r²SCAN against HSE06": {"on_each_member's_sign": {"agree": 3, "disagree": 0}, "on_each_pair's_order": {"agree": 2, "disagree": 0, "too_close_to_tell": 1}, "mean_difference": -0.243, "mean_absolute_difference_as_percent_of_the_mean_size": 28.0, "mean_absolute_difference_in_changes_between_members_as_percent_of_their_mean_size": 20.0}}}, {"quantity": "the level 0/−2 with the passivant, in eV over the valence edge of Si₀.₂₅Ge₀.₇₅", "methods_and_checks": ["Plane-wave PAW DFT, with waves that fade out about a cutoff of 510 eV and end at 561, the one k-point (¼, ¼, ¼) and 0.01 eV of Gaussian smearing. The meta-GGA r²SCAN and the screened hybrid HSE06 each relaxed all the atoms, at a fixed lattice. The learned potential PET-MAD proposed the forms. Each defect is in its lowest held charge, and a group such as OH is whole unless a note says otherwise. A layer's band edges are calculated apart, in the same functional on a k-mesh, and lined up by the potential at its inner atoms. They are the bulk material's, and lack a thin layer's confinement, though a monolayer's are those of the lone sheet. A crystal's have r²SCAN's shift from spin–orbit coupling, which nothing else has, and a glass's lie in the tails of its bands. Against 10 measured activation energies of H₂'s reaction with dangling bonds and of the H's loss, with zero-point terms, HSE06 was 0.35 eV off on average (16% of their size). That missed our marks, but beat predicting no change between like cases. The others' mean misses were: HISS 0.36 eV (17%), r²SCAN 0.39 eV (18%). At the Si and Ge of a channel, its barriers counted from H₂ in the gas were on average 0.33 eV too low (21%), and its energies to free an H atom 0.48 eV too high (18%). Some of the measured barriers count from H₂ dissolved in the oxide, which could move that first error by 0.1 eV (6%) either way. Those are all in Si, SiGe, SiC or SiO₂, and no other material's, passivant's or step's energy was checked. r²SCAN's anharmonic X–H stretches were on average 2.6% from 12 measured ones, some of them on free surfaces. That failed our check, as it did no better between like cases than predicting no change. Against 10 measured levels of dangling bonds at Si and SiC under SiO₂, HSE06 was 0.58 eV off on average (28% of the gap). That failed our check, as it did no better between like cases than predicting no change. On Si its +1/0 levels were on average 0.31 eV too low (28%), and its 0/−1 levels 0.13 eV too high (12%). On SiC those of a C adatom over a second-layer C, which may not be the measured centre, were 2.01 eV too high (62%). Against 46 measured levels of main-group defects in bulk crystals, placed in the middle of such stacks' channels, HSE06 gave a value for 43, and was 0.13 eV off on average (7% of the gap). That missed our marks, but beat predicting no change between like cases. Against 24 measured levels of transition metals placed likewise, HSE06 was 0.18 eV off on average (13% of the gap). That passed our check. Against 9 measured levels in insulators, which are less surely assigned, HSE06 gave a value for 7, and was 0.54 eV off on average (8% of the insulator's calculated gap), mostly too low. That missed our marks, but beat predicting no change between like cases. Against 36 measured valence offsets at insulators, HSE06 was 0.73 eV off on average (36% of their size), mostly too low. That missed our marks, but beat predicting no change between like cases. HSE06's isotropic hyperfine couplings were a median of 22% from 9 measured ones. That missed our marks, but beat predicting no change between like cases. For SiO₂ on relaxed Si₀.₂₅Ge₀.₇₅(001), the HSE06 barrier for electrons from Si₀.₂₅Ge₀.₇₅ into amorphous SiO₂, as a mean over its interfaces, is 0.81 eV (26%) under one laboratory's measurement. On SiO₂ on relaxed Si₀.₂₅Ge₀.₇₅(001): The alloy's order has two planes of pure Ge and two of half Ge in turn, which a trend with depth will follow."], "members": [{"member": "a dangling bond on Ge, backed by two Si and one Ge, at H106, 0.9 Å into the Si₀.₂₅Ge₀.₇₅ from interface 1, relaxed Si₀.₂₅Ge₀.₇₅(001) under SiO₂", "HSE06": 0.86, "HISS": 1.04, "TASK": 0.67, "r²SCAN": 0.58}, {"member": "a dangling bond on Ge, backed by two Si and one Ge, at H107, 1.4 Å into the Si₀.₂₅Ge₀.₇₅ from interface 1, relaxed Si₀.₂₅Ge₀.₇₅(001) under SiO₂", "note": "With the passivant: In HSE06's charge +2 and +1 every held start rebonded, so that the defect left the site at which it was made, or spread into the glass. A level to a charge that stayed includes that rearrangement, which needn't be undone when the carrier returns.", "HSE06": 0.99, "HISS": 1.23, "TASK": 0.86, "r²SCAN": 0.71}], "agreement": {"margin": 0.05, "HISS against HSE06": {"on_each_member's_sign": {"agree": 2, "disagree": 0}, "on_each_pair's_order": {"agree": 1, "disagree": 0}, "mean_difference": 0.21, "mean_absolute_difference_as_percent_of_the_mean_size": 22.7, "mean_absolute_difference_in_changes_between_members_as_percent_of_their_mean_size": 46.2}, "TASK against HSE06": {"on_each_member's_sign": {"agree": 2, "disagree": 0}, "on_each_pair's_order": {"agree": 1, "disagree": 0}, "mean_difference": -0.16, "mean_absolute_difference_as_percent_of_the_mean_size": 17.3, "mean_absolute_difference_in_changes_between_members_as_percent_of_their_mean_size": 46.2}, "r²SCAN against HSE06": {"on_each_member's_sign": {"agree": 2, "disagree": 0}, "on_each_pair's_order": {"agree": 1, "disagree": 0}, "mean_difference": -0.28, "mean_absolute_difference_as_percent_of_the_mean_size": 30.3, "mean_absolute_difference_in_changes_between_members_as_percent_of_their_mean_size": 0.0}}}]}